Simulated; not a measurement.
{"formula": "SrPd3", "space_group": "R-3m", "property": "orbital make-up of the electronic states", "method": {"name": "r²SCAN, with Löwdin's projections of the states", "program": "our DFT code", "known_error": "In our tests on 61 crystals, our DFT code and VASP agreed within 0.05 eV on a centre and 1 point on a share nine times in ten, but another choice of orbitals often changes a share by 10 to 60% of itself, and typically moves a centre by 0.1 eV, or by 0.3 for an early metal's d and 0.7 for a metal's p."}, "notes": ["Our DFT code projects the states on free atoms' orbitals, made orthogonal by Löwdin's method, and our own script averages over energy, so counts and shares are approximate.", "A shell's centre is the mean energy of the middle 80% of its filled states, over all its element's atoms, and its marks are the means around their 10% and 90% points. Its count includes its share of the bonds, so a formally empty shell has one too.", "Energies are from the Fermi level, and states are counted down to −12 eV. A shell may have gaps between its marks, so its centre is a mean and needn't be a level. Weight in a distant band can pull a mark far out, and the centre too.", "Densities of states are of both spins, and are converged to about 5%, except beside narrow peaks and in dips. Those at the Fermi level are averaged over about 0.1 eV, so beside a steep edge they take in its tail.", "The rest of the states lies in shells that aren't named, such as most elements' outer s, or in no orbital, as between the atoms. Most metals' empty p shells aren't projected on, so their neighbours' counts and shares take in part of that weight.", "The empty d shell of Sr is projected on for the shares, and not for the counts.", "The d shell of Sr is wide enough to take in part of the neighbours' states, so its weight at the Fermi level can be too high."], "values": {"filled_shells": {"Pd 4d": {"electrons_per_atom": 9.5, "centre_eV": -2.42, "lower_mark_eV": -4.0, "upper_mark_eV": -0.8}}, "states_at_the_fermi_level_per_eV_per_atom": 0.82, "mean_states_per_eV_per_atom_in_ranges_from_the_fermi_level": {"−1.5 to 0 eV": 1.39, "−0.3 to 0 eV": 0.8, "0 to 0.3 eV": 0.48, "0 to 1.5 eV": 0.31}, "shares_at_the_fermi_level_percent": {"Pd 4d": 89, "Sr 4d": 4, "the rest": 7}, "states_at_the_fermi_level_per_eV_per_atom_of_its_element": {"Sr 4d": 0.14, "Pd 4d": 0.97}}, "structure": {"cell": {"a": 5.461, "c": 26.957}, "sites": [["Sr", "3a", 0, 0, 0], ["Sr", "6c", 0, 0, 0.1397], ["Pd", "3b", 0, 0, 0.5], ["Pd", "6c", 0, 0, 0.3326], ["Pd", "18h", 0.1662, 0.8338, 0.2502]], "relaxed_in": "r²SCAN", "starting_structure": "a calculated one from the Alexandria database"}, "ground_state": {"method": "r²SCAN", "program": "our DFT code", "energy_above_hull_meV_per_atom": 0, "magnetic_order": "none"}, "notes_on_the_results": {"notes": ["Within 1.5 eV of the Fermi level the density of states, per eV and atom and averaged over about 0.1 eV, is highest (2.77) at the lower end of that range. Within 1.5 eV of the Fermi level it is lowest (0.23) at +0.65 eV."]}, "run_times": {"this_property": ["Our DFT code, r²SCAN single point with density of states, 2 runs (12 atoms, 8×8×8 k-mesh, 14×14×14 k-mesh for the density of states): 38 to 42 s each on 16 vCPUs (AMD EPYC).", "Of these, the runs added for the analysis of the shells (methods run: r²SCAN) used 10 vCPU-minutes.", "Of these, the runs added for the analysis of the Fermi level (methods run: r²SCAN) used 11 vCPU-minutes.", "A calculation may also rest on runs that weren't added for it."]}}